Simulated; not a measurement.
{"formula": "YCoSn", "space_group": "Pnma", "property": "electric field gradients and quadrupole couplings", "method": {"name": "r²SCAN", "program": "dft", "known_error": "In our tests on 74 crystals, none a known magnet or with a U, 83 quadrupole couplings lay typically 10% from the measured ones, but small ones can be far off, and in four salts with nearly degenerate d orbitals Fe's Mössbauer splittings were mostly 1.6 to 3 times too large."}, "notes": ["The gradients are for atoms at rest. Vzz is the tensor's principal value of largest size. A coupling is the size of eQVzz/h, for the isotope's tabulated quadrupole moment Q (Stone, IAEA, INDC(NDS)-0833, 2021).", "Spin–orbit coupling is left out, which can move the gradients at and beside Sn. In our tests it moved some heavy elements' by next to nothing, and Bi's in Bi₂Se₃ by over half.", "The gradients are those of the magnetic state, whose order, uneven filling of the orbitals or slight distortion can give a site a gradient or an asymmetry that the structure's symmetry forbids. Where it makes a site's atoms differ, the largest is given. An NQR line leaves out the hyperfine field of that order, which would split it.", "The remaining notes are on the crystal's structure and ground state.", "r²SCAN puts the magnetic metals Cr, Fe and Co too low in energy beside many of their compounds, so one that has been made can seem unstable, most of all where that element is among its competing phases.", "A non-collinear magnetic order, of which none was calculated, may be lower.", "r²SCAN can give a metal moments that are too large, or that the real one lacks, and can choose the wrong order."], "caution": "Some of these results are doubtful; see the notes after them.", "structure": {"cell": {"a": 7.365, "b": 4.586, "c": 7.486}, "sites": [["Y", "4c", 0.0227, 0.25, 0.2116], ["Co", "4c", 0.3421, 0.25, 0.9329], ["Sn", "4c", 0.2082, 0.25, 0.602]], "relaxed_in": "r²SCAN", "starting_structure": "a calculated one from the Materials Project"}, "values": {"sites": {"Y": {"Vzz_1e21_V_per_m2": -3.71, "asymmetry": 0.69}, "Co": {"Vzz_1e21_V_per_m2": 3.74, "asymmetry": 0.29, "Vzz_axis": "at 88° to its shortest bond (to Sn)", "isotope": "59Co", "quadrupole_coupling_size_MHz": 38.0, "highest_NQR_line_MHz": 8.07}, "Sn": {"Vzz_1e21_V_per_m2": 4.89, "asymmetry": 0.78}}}, "ground_state": {"method": "r²SCAN", "program": "dft", "energy_above_hull_meV_per_atom": 66, "magnetic_order": "antiferromagnetic"}, "notes_on_the_results": {"notes": ["By Löwdin's projections, Co's d orbitals hold 7.80 electrons, and dxy + dx²−y² − (dxz + dyz)/2 − dz² is +0.06, with z along the axis of Vzz. These counts move charge from anions to cations, so they compare only between sites with like neighbours, and to about 0.03 electron. A positive imbalance makes Vzz more positive, but uneven p orbitals, which aren't counted, often outweigh it.", "At Y and Sn, a coarser mesh of k-points may change the gradient by up to a quarter, or by 0.04 × 10²¹ V/m² where it is small."]}, "run_times": {"this_property": ["r²SCAN single point with electric field gradients, 2 runs (12 atoms, spin-polarised): 59 s (350 k-points) and 1.9 min (720 k-points) on 16 vCPUs (AMD EPYC).", "r²SCAN single point (12 atoms, 350 k-points, spin-polarised): 77 s on 16 vCPUs (AMD EPYC).", "Together these used 67 vCPU-minutes."]}}